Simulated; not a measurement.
{"formula": "Ti2TaZnC", "space_group": "P4/mmm", "property": "orbital make-up of the electronic states", "method": {"name": "r²SCAN, with Löwdin's projections of the states", "program": "our DFT code", "known_error": "In our tests on 61 crystals, our DFT code and VASP agreed within 0.05 eV on a centre and 1 point on a share nine times in ten, but another choice of orbitals often changes a share by 10 to 60% of itself, and typically moves a centre by 0.1 eV, or by 0.3 for an early metal's d and 0.7 for a metal's p."}, "notes": ["Our DFT code projects the states on free atoms' orbitals, made orthogonal by Löwdin's method, and our own script averages over energy, so counts and shares are approximate.", "A shell's centre is the mean energy of the middle 80% of its filled states, over all its element's atoms, and its marks are the means around their 10% and 90% points. Its count includes its share of the bonds, so a formally empty shell has one too.", "In our tests against measurement (in arXiv:1505.05245 and arXiv:2007.11150), r²SCAN put the d states of Zn and Cd 1.6 to 3.2 eV too high.", "Energies are from the Fermi level, and states are counted down to −17 eV. A shell may have gaps between its marks, so its centre is a mean and needn't be a level. Weight in a distant band can pull a mark far out, and the centre too.", "Densities of states are of both spins, and are converged to about 5%, except beside narrow peaks and in dips. Those at the Fermi level are averaged over about 0.1 eV, so beside a steep edge they take in its tail.", "The rest of the states lies in shells that aren't named, such as most elements' outer s, or in no orbital, as between the atoms. Most metals' empty p shells aren't projected on, so their neighbours' counts and shares take in part of that weight.", "These states are calculated without spin–orbit coupling, which would split Ta 5d."], "values": {"filled_shells": {"Ti 3d": {"electrons_per_atom": 2.9, "centre_eV": -2.11, "lower_mark_eV": -5.9, "upper_mark_eV": -0.3}, "Ta 5d": {"electrons_per_atom": 4.2, "centre_eV": -2.6, "lower_mark_eV": -6.5, "upper_mark_eV": -0.6}, "Zn 3d": {"electrons_per_atom": 9.9, "centre_eV": -7.1, "lower_mark_eV": -7.2, "upper_mark_eV": -7.0}, "C 2p": {"electrons_per_atom": 3.4, "centre_eV": -4.22, "lower_mark_eV": -6.1, "upper_mark_eV": -2.4}}, "states_at_the_fermi_level_per_eV_per_atom": 0.67, "mean_states_per_eV_per_atom_in_ranges_from_the_fermi_level": {"−1.5 to 0 eV": 0.53, "−0.3 to 0 eV": 0.58, "0 to 0.3 eV": 0.62, "0 to 1.5 eV": 0.83}, "shares_at_the_fermi_level_percent": {"Ti 3d": 67, "Ta 5d": 27, "C 2p": 1, "Zn 3d": 1, "the rest": 4}, "states_at_the_fermi_level_per_eV_per_atom_of_its_element": {"Ti 3d": 1.13, "Ta 5d": 0.89, "Zn 3d": 0.02, "C 2p": 0.04}}, "structure": {"cell": {"a": 4.14, "c": 4.252}, "sites": [["Ti", "2e", 0, 0.5, 0.5], ["Ta", "1a", 0, 0, 0], ["Zn", "1c", 0.5, 0.5, 0], ["C", "1b", 0, 0, 0.5]], "relaxed_in": "r²SCAN", "starting_structure": "a calculated one from the Alexandria database"}, "ground_state": {"method": "r²SCAN", "program": "our DFT code", "energy_above_hull_meV_per_atom": 122, "magnetic_order": "none"}, "notes_on_the_results": {"notes": ["Within 1.5 eV of the Fermi level the density of states, per eV and atom and averaged over about 0.1 eV, is highest (1.66) at +0.80 eV. It stays above half of that from +0.58 to +1.08 eV. Within 1.5 eV of the Fermi level it is lowest (0.33) at +0.40 eV."]}, "run_times": {"this_property": ["Our DFT code, r²SCAN single point with density of states (5 atoms, 648 k-points, 16×16×16 k-mesh for the density of states): 20 s on 4 vCPUs (AMD EPYC)."]}}